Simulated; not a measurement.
{"series": "A vacancy of O, in a stack of amorphous Al₂O₃ between TiN(001) electrodes with 5.2 more O per nm², by its depth", "what_changes": "its depth", "about": "These values are gathered from the members' own records, and the series may have further members that aren't given here. A pair of members is compared in the methods that have both. The methods disagree on it if two put it in opposite orders, each by more than any stated margin, and it's otherwise too close to tell if one is within that margin. Signs are counted likewise. A percentage is null where the mean size is within the margin. Agreement between methods doesn't show that they're right.", "quantities": [{"quantity": "the formation energy at the electrode's Fermi level, with atoms from their elements, in eV", "methods_and_checks": ["Plane-wave PAW DFT, with waves that fade out about a cutoff of 510 eV and end at 561, a shifted 2×2×1 k-mesh and 0.2 eV of Gaussian smearing, extrapolated to none. The meta-GGA r²SCAN relaxed all the atoms, and so did the screened hybrid HSE06 for a defect that was put over 3.5 Å into the oxide. The other values, with the meta-GGA LAK's and the GGA PBEsol's, are single points on r²SCAN's structures. Each functional's last run had a search for lower electronic states, and a free spin unless a note says otherwise. A hybrid gives the oxide the widest gap of these, and is the least suited to the metal. Against 10 measured barriers for electrons, in stacks with stoichiometric interfaces, HSE06 was 1.34 eV off on average (42% of their size), mostly too low. That failed our check, as it did no better between like cases than predicting no change. Against 8 measured barriers for electrons, in stacks with oxidised interfaces, HSE06 was 0.80 eV off on average (25% of their size), mostly too low. That failed our check, as it did no better between like cases than predicting no change. A defect's shift of the barrier had the measured sign in 9 of 9 cases in HSE06, as a median over sites, though 7 of those medians were under 0.1 eV. No formation energy or size of a shift was checked. The members also differ in their sites' own bonding. The cell is neutral, so any charge on the defect comes from the electrodes, whose Fermi level sets it. Every value is for this cell's 8.6 × 10¹³ defects per cm², with no correction to a lone defect. Inside the oxide that density favours smaller charges, lowers a positive defect's levels and raises a negative one's. No value has vibrations or temperature. "], "members": [{"member": "1.9 Å from the electrode's outer plane at interface 1, where O302 had two Al and one Ti", "note": "In r²SCAN the bonding also changed over 5 Å from the defect (Al148–O290), which is particular to this model, and the bands' shifts include that dipole."}, {"member": "3.9 Å from the electrode's outer plane at interface 1, in the amorphous Al₂O₃, where O150 had three Al", "r²SCAN": 4.46}, {"member": "5.9 Å from the electrode's outer plane at interface 1, in the amorphous Al₂O₃, where O192 had three Al", "note": "Its charge state is +2 in HSE06, LAK and r²SCAN. In HSE06 and r²SCAN the bonding also changed over 5 Å from the defect (8 bonds), which is particular to this model, and the bands' shifts include that dipole. Atoms there moved by up to 1.1 Å, so in another cell the energy could differ by half an eV or more. By a continuum model that is good to about a factor of two, with a charge of +2 its periodic copies raise the formation energy by roughly 0.3 eV, against a lone defect's between the same electrodes."}, {"member": "7.6 Å from the electrode's outer plane at interface 1, in the amorphous Al₂O₃, where O143 had three Al", "note": "Its charge state is +2 in HSE06, LAK and r²SCAN. In r²SCAN Al238 has left its site, 5.9 Å from the electrode's outer plane at interface 1, in the amorphous Al₂O₃, for a place 2.5 Å away and 4.0 Å from the electrode's outer plane at interface 1, in the amorphous Al₂O₃. So the values are of the defect together with that rearrangement. In HSE06 and r²SCAN the bonding also changed over 5 Å from the defect (7 bonds), which is particular to this model, and the bands' shifts include that dipole. Atoms there moved by up to 0.8 Å, so in another cell the energy could differ by half an eV or more. By a continuum model that is good to about a factor of two, with a charge of +2 its periodic copies raise the formation energy by roughly 0.4 eV, against a lone defect's between the same electrodes."}, {"member": "9.3 Å from the electrode's outer plane at interface 2, in the amorphous Al₂O₃, where O248 had four Al", "note": "Its charge state is +2 in HSE06, LAK and r²SCAN. In HSE06 and r²SCAN the bonding also changed over 5 Å from the defect (Al194–O230, Al257–O310 and Al168–O230), which is particular to this model, and the bands' shifts include that dipole. By a continuum model that is good to about a factor of two, with a charge of +2 its periodic copies raise the formation energy by roughly 0.5 eV, against a lone defect's between the same electrodes."}, {"member": "7.7 Å from the electrode's outer plane at interface 2, in the amorphous Al₂O₃, where O278 had four Al", "note": "Its charge state is +2 in HSE06, LAK and r²SCAN. It's only metastable here: a relaxation in which the vacancy hopped or its surroundings rebonded gave a lower formation energy, of about 3.18 eV in HSE06 and about 3.39 eV in r²SCAN. In HSE06 and r²SCAN the bonding also changed over 5 Å from the defect (O160–Al270, O239–Al287 and Al257–O310), which is particular to this model, and the bands' shifts include that dipole. By a continuum model that is good to about a factor of two, with a charge of +2 its periodic copies raise the formation energy by roughly 0.4 eV, against a lone defect's between the same electrodes."}, {"member": "5.9 Å from the electrode's outer plane at interface 2, in the amorphous Al₂O₃, where O247 had three Al", "note": "Its charge state is +2 in HSE06, LAK and r²SCAN. In HSE06 the bonding also changed over 5 Å from the defect (O232–Al262 and O221–Al249), which is particular to this model, and the bands' shifts include that dipole. By a continuum model that is good to about a factor of two, with a charge of +2 its periodic copies raise the formation energy by roughly 0.3 eV, against a lone defect's between the same electrodes.", "HSE06": 5.13, "LAK": 5.73, "r²SCAN": 5.36}, {"member": "3.8 Å from the electrode's outer plane at interface 2, in the amorphous Al₂O₃, where O200 had three Al", "note": "In HSE06 and r²SCAN the bonding also changed over 5 Å from the defect (Al280–O297 and Al235–O278), which is particular to this model, and the bands' shifts include that dipole. The barrier's shift is this form's, and not the defect's in general. In r²SCAN another form, in which no atom has left its site, is 0.95 eV higher, and at this cell's density shifts it by −0.31 eV instead of −0.80.", "HSE06": 4.61, "LAK": 4.94, "r²SCAN": 4.87}, {"member": "2.1 Å from the electrode's outer plane at interface 2, where O311 had one Al and one Ti", "note": "The barrier's shift is this form's, and not the defect's in general. In r²SCAN another form is 0.08 eV higher, and at this cell's density shifts it by −0.05 eV instead of −0.52.", "HSE06": 4.87, "LAK": 5.42, "PBEsol": 4.6}]}, {"quantity": "the shift of the electron barrier at the nearer interface, in eV", "methods_and_checks": ["Plane-wave PAW DFT, with waves that fade out about a cutoff of 510 eV and end at 561, a shifted 2×2×1 k-mesh and 0.2 eV of Gaussian smearing, extrapolated to none. The meta-GGA r²SCAN relaxed all the atoms, and so did the screened hybrid HSE06 for a defect that was put over 3.5 Å into the oxide. The other values, with the meta-GGA LAK's and the GGA PBEsol's, are single points on r²SCAN's structures. Each functional's last run had a search for lower electronic states, and a free spin unless a note says otherwise. A hybrid gives the oxide the widest gap of these, and is the least suited to the metal. Against 10 measured barriers for electrons, in stacks with stoichiometric interfaces, HSE06 was 1.34 eV off on average (42% of their size), mostly too low. That failed our check, as it did no better between like cases than predicting no change. Against 8 measured barriers for electrons, in stacks with oxidised interfaces, HSE06 was 0.80 eV off on average (25% of their size), mostly too low. That failed our check, as it did no better between like cases than predicting no change. A defect's shift of the barrier had the measured sign in 9 of 9 cases in HSE06, as a median over sites, though 7 of those medians were under 0.1 eV. No formation energy or size of a shift was checked. The members also differ in their sites' own bonding. The cell is neutral, so any charge on the defect comes from the electrodes, whose Fermi level sets it. Every value is for this cell's 8.6 × 10¹³ defects per cm², with no correction to a lone defect. Inside the oxide that density favours smaller charges, lowers a positive defect's levels and raises a negative one's. No value has vibrations or temperature. "], "members": [{"member": "1.9 Å from the electrode's outer plane at interface 1, where O302 had two Al and one Ti", "note": "In r²SCAN the bonding also changed over 5 Å from the defect (Al148–O290), which is particular to this model, and the bands' shifts include that dipole.", "HSE06": -0.69, "LAK": -0.66, "r²SCAN": -0.64, "PBEsol": -0.59}, {"member": "3.9 Å from the electrode's outer plane at interface 1, in the amorphous Al₂O₃, where O150 had three Al", "HSE06": -0.58, "LAK": -0.57, "r²SCAN": -0.56}, {"member": "3.8 Å from the electrode's outer plane at interface 2, in the amorphous Al₂O₃, where O200 had three Al", "note": "In HSE06 and r²SCAN the bonding also changed over 5 Å from the defect (Al280–O297 and Al235–O278), which is particular to this model, and the bands' shifts include that dipole. The barrier's shift is this form's, and not the defect's in general. In r²SCAN another form, in which no atom has left its site, is 0.95 eV higher, and at this cell's density shifts it by −0.31 eV instead of −0.80.", "HSE06": -0.85, "r²SCAN": -0.8}, {"member": "2.1 Å from the electrode's outer plane at interface 2, where O311 had one Al and one Ti", "note": "The barrier's shift is this form's, and not the defect's in general. In r²SCAN another form is 0.08 eV higher, and at this cell's density shifts it by −0.05 eV instead of −0.52."}]}]}